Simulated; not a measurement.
{"formula": "Cs2Cu3SnF12", "space_group": "P2_1/c", "property": "refractive index and optical absorption", "method": {"name": "r²SCAN by independent particles, moved to HSE06's gap, without excitons, local fields, phonons or spin–orbit coupling", "program": "dft", "known_error": "We have no test on magnets, and in our tests on 54 other crystals with direct gaps over 1.2 eV, it missed the refractive index measured below the gap by 3% on average."}, "notes": ["The onsets share the error of HSE06's gap. In our tests on 44 magnetic insulators of 3d metals, HSE06 missed the measured gap, mostly an edge of absorption, by 0.7 eV on average, and was usually too wide.", "Coordinates of k are in the reciprocal axes of the conventional cell.", "The remaining notes are on the crystal's structure and ground state.", "r²SCAN can choose the wrong magnetic order, or give one to a crystal that really has none."], "caution": "Some of these results are doubtful; see the notes after them.", "structure": {"cell": {"a": 7.956, "b": 7.073, "c": 12.257, "beta": 121.28}, "sites": [["Cs", "4e", 0.3251, 0.0013, 0.6093], ["Cu", "2a", 0, 0, 0], ["Cu", "4e", 0.0098, 0.2306, 0.2563], ["Sn", "2b", 0.5, 0, 0], ["F", "4e", 0.0263, 0.7086, 0.606], ["F", "4e", 0.0514, 0.5229, 0.8143], ["F", "4e", 0.082, 0.1771, 0.1343], ["F", "4e", 0.3336, 0.5421, 0.5738], ["F", "4e", 0.3316, 0.6667, 0.354], ["F", "4e", 0.3488, 0.2262, 0.9053]], "relaxed_in": "r²SCAN", "starting_structure": "a calculated one from the Materials Project"}, "values": {"refractive_index_at_long_wavelengths": 1.47, "electronic_permittivity": 2.17, "refractive_index_at_589_nm": 1.49, "refractive_index_at_589_nm_by_polarisation": {"perpendicular to the bc plane": 1.44, "along c": 1.5, "along b": 1.51}, "birefringence_at_long_wavelengths": 0.062, "birefringence_at_589_nm": 0.069, "abbe_number": 62, "onset_of_direct_absorption_at_1_per_μm_eV": 5.07, "onset_above_band_gap_eV": 0.17, "onset_of_direct_absorption_at_10_per_μm_eV": 5.8, "direct_absorption_at_589_nm_per_μm": 0, "efficiency_of_an_ideal_solar_cell_0.5_μm_thick_by_direct_absorption_percent": 0.0}, "ground_state": {"method": "r²SCAN", "program": "dft", "energy_above_hull_meV_per_atom": 0, "magnetic_order": "antiferromagnetic"}, "notes_on_the_results": {"notes": ["Every transition is moved up by 3.44 eV, which makes the least direct gap 4.92 eV, as in HSE06. The band gap in HSE06 is 4.90 eV, and without phonons nothing is absorbed between the two.", "The transition across r²SCAN's least direct gap, at the zone-boundary point k = (0, 0, 0.5), is forbidden or nearly so: its Kane energy 2|p|²/m is under 0.01 eV. No transition at that point up to 3.0 eV higher has a mean Kane energy of 1 eV.", "Some polarisation reaches 1 per μm at 4.99 eV, and at 7.50 eV all of them do, a spread of 2.51 eV. The first polarisation lies along b and the last nearly perpendicular to the bc plane, 90° apart. In between, the strongest absorption falls back to 0.75 per μm, at 5.20 eV.", "Up to 12 eV, the mean ε₂, smoothed by 0.1 eV, has 5 peaks, of which the lowest in energy and the most prominent are 0.82 at 6.2 eV, 0.65 at 8.1 eV, 0.60 at 9.8 eV and 1.2 at 11.4 eV.", "The shift exceeds the gap that it corrects, so the strength of the absorption near the edge is uncertain. Where that absorption is strong, the index is uncertain too, even at long wavelengths. In a magnet one shift for all transitions is crude, and those within an ion's own shell, which colour many such crystals, are missing.", "The remaining notes are on the crystal's structure and ground state.", "A non-collinear magnetic order, of which none was calculated, is likely to be lower.", "Without a U, the gap in r²SCAN of a compound with moments on an open d shell can be several times too narrow."]}, "run_times": {"this_property": ["HSE06 single point with band energies (36 atoms, 12 k-points, bands at 6 k-points, spin-polarised): 57 s on 32 vCPUs (AMD EPYC).", "r²SCAN single point with independent-particle optics (36 atoms, 72 k-points, 36-point k-mesh for the optics, 293 bands, k·p interpolation between the k-points, spin-polarised): 2.3 min on 16 vCPUs (AMD EPYC).", "r²SCAN single point with independent-particle optics (36 atoms, 72 k-points, 1 k-point for the optics, 48 empty bands, spin-polarised): 3.0 min on 16 vCPUs (AMD EPYC).", "Together these used 1.9 vCPU-hours."]}}